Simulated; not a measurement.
{"formula": "NaDy(SO4)2·H2O", "space_group": "P3_121", "property": "infrared spectrum", "method": {"name": "r²SCAN, from the harmonic vibrations at Γ and the Born charges", "program": "our DFT code", "known_error": "In our tests of r²SCAN on 200 measured infrared and Raman lines of 41 crystals, half of the frequencies were within 1.6% and nine in ten within 7%, soft ones worst, but no intensity was compared with a measurement; none of those tests used our PAW files with 4f in the core."}, "notes": ["By symmetry, the optical modes are 21A1, seen in Raman spectra alone; 23A2, seen in infrared spectra alone; and 44E, seen in both Raman and infrared spectra.", "Only a few kinds of bond are examined in naming a mode's motion, so it may also stretch others.", "The lines are at their harmonic, transverse frequencies, and a negative one is imaginary. Stability away from Γ wasn't calculated. Intensities are areas, averaged over directions and for a mole of the formula as it's written. A relative one has the largest as 100, and is null where symmetry forbids the line. Brackets give the direction of the field that is absorbed. Only the main shares of the kinetic energy are given.", "Harmonic stretches of bonds to H lie several per cent above the real ones.", "The remaining notes are on the crystal's structure and ground state.", "Dy is calculated as trivalent, with its 4f electrons held in the core, so their moment and levels are left out. Its PAW file is pslibrary's, regenerated with an added f projector that was set by agreement with VASP.", "The gap in r²SCAN is usually too narrow, but the 4f levels that are left out, above all Pr's and Tb's, can really lie inside a wide gap, and make the real one narrower still."], "caution": "Some of these results are doubtful; see the notes after them.", "values": {"infrared_active_lines": 67, "strongest_line_cm-1": null, "as_calculated_for_the_unstable_structure": {"strongest_line_cm-1": 1096, "its_intensity_km_per_mol": 1782, "total_intensity_km_per_mol": 8740, "highest_polar_longitudinal_frequency_cm-1": 3809, "lines": [{"frequency_cm-1": -138, "symmetry": "A2 (∥ c)", "relative_intensity": 3, "raman_active": false, "kinetic_energy": "O 49%, H 47%"}, {"frequency_cm-1": -89, "symmetry": "E (⊥ c)", "relative_intensity": 0, "raman_active": true, "kinetic_energy": "O 60%, H 35%", "motion": "shifts H₂O groups"}, {"frequency_cm-1": 56, "symmetry": "A2 (∥ c)", "relative_intensity": 0, "raman_active": false, "kinetic_energy": "O 56%, Dy 29%"}, {"frequency_cm-1": 59, "symmetry": "E (⊥ c)", "relative_intensity": 0, "raman_active": true, "kinetic_energy": "O 47%, Dy 42%"}, {"frequency_cm-1": 69, "symmetry": "A1", "relative_intensity": null, "raman_active": true, "kinetic_energy": "Dy 59%, O 28%"}, {"frequency_cm-1": 79, "symmetry": "E (⊥ c)", "relative_intensity": 1, "raman_active": true, "kinetic_energy": "O 46%, Dy 35%"}, {"frequency_cm-1": 84, "symmetry": "A2 (∥ c)", "relative_intensity": 0, "raman_active": false, "kinetic_energy": "O 68%, Dy 23%"}, {"frequency_cm-1": 103, "symmetry": "A2 (∥ c)", "relative_intensity": 1, "raman_active": false, "kinetic_energy": "O 56%, Na 23%"}, {"frequency_cm-1": 105, "symmetry": "E (⊥ c)", "relative_intensity": 0, "raman_active": true, "kinetic_energy": "O 67%, Na 18%"}, {"frequency_cm-1": 112, "symmetry": "A1", "relative_intensity": null, "raman_active": true, "kinetic_energy": "O 45%, S 25%, Na 19%", "motion": "shifts SO₄ groups"}, {"frequency_cm-1": 118, "symmetry": "E (⊥ c)", "relative_intensity": 0, "raman_active": true, "kinetic_energy": "O 77%, Na 20%", "motion": "turns SO₄ groups"}, {"frequency_cm-1": 125, "symmetry": "E (⊥ c)", "relative_intensity": 0, "raman_active": true, "kinetic_energy": "O 37%, Na 26%, Dy 20%"}, {"frequency_cm-1": 134, "symmetry": "A1", "relative_intensity": null, "raman_active": true, "kinetic_energy": "O 47%, Na 30%"}, {"frequency_cm-1": 134, "symmetry": "E (⊥ c)", "relative_intensity": 2, "raman_active": true, "kinetic_energy": "O 56%, Dy 30%"}, {"frequency_cm-1": 144, "symmetry": "E (⊥ c)", "relative_intensity": 0, "raman_active": true, "kinetic_energy": "O 35%, Na 33%, Dy 26%"}, {"frequency_cm-1": 144, "symmetry": "A2 (∥ c)", "relative_intensity": 2, "raman_active": false, "kinetic_energy": "Na 55%, O 39%"}, {"frequency_cm-1": 147, "symmetry": "E (⊥ c)", "relative_intensity": 1, "raman_active": true, "kinetic_energy": "Na 43%, O 38%"}, {"frequency_cm-1": 157, "symmetry": "A2 (∥ c)", "relative_intensity": 0, "raman_active": false, "kinetic_energy": "O 46%, Na 30%"}, {"frequency_cm-1": 159, "symmetry": "E (⊥ c)", "relative_intensity": 6, "raman_active": true, "kinetic_energy": "O 48%, Dy 26%"}, {"frequency_cm-1": 161, "symmetry": "A1", "relative_intensity": null, "raman_active": true, "kinetic_energy": "O 78%, S 19%", "motion": "shifts SO₄ groups"}, {"frequency_cm-1": 165, "symmetry": "A2 (∥ c)", "relative_intensity": 6, "raman_active": false, "kinetic_energy": "O 58%, Dy 35%"}, {"frequency_cm-1": 168, "symmetry": "A1", "relative_intensity": null, "raman_active": true, "kinetic_energy": "O 83%", "motion": "turns SO₄ groups"}, {"frequency_cm-1": 176, "symmetry": "E (⊥ c)", "relative_intensity": 0, "raman_active": true, "kinetic_energy": "O 75%"}, {"frequency_cm-1": 184, "symmetry": "A2 (∥ c)", "relative_intensity": 6, "raman_active": false, "kinetic_energy": "O 55%, Dy 18%"}, {"frequency_cm-1": 187, "symmetry": "E (⊥ c)", "relative_intensity": 8, "raman_active": true, "kinetic_energy": "O 54%, Na 36%"}, {"frequency_cm-1": 194, "symmetry": "A1", "relative_intensity": null, "raman_active": true, "kinetic_energy": "O 49%, Na 35%"}, {"frequency_cm-1": 194, "symmetry": "A2 (∥ c)", "relative_intensity": 8, "raman_active": false, "kinetic_energy": "O 54%, Dy 21%, S 15%"}, {"frequency_cm-1": 197, "symmetry": "E (⊥ c)", "relative_intensity": 5, "raman_active": true, "kinetic_energy": "O 60%, S 21%", "motion": "shifts SO₄ groups"}, {"frequency_cm-1": 201, "symmetry": "E (⊥ c)", "relative_intensity": 3, "raman_active": true, "kinetic_energy": "O 80%", "motion": "turns SO₄ groups"}, {"frequency_cm-1": 208, "symmetry": "A1", "relative_intensity": null, "raman_active": true, "kinetic_energy": "O 87%", "motion": "turns SO₄ groups"}, {"frequency_cm-1": 210, "symmetry": "E (⊥ c)", "relative_intensity": 0, "raman_active": true, "kinetic_energy": "O 76%"}, {"frequency_cm-1": 218, "symmetry": "A1", "relative_intensity": null, "raman_active": true, "kinetic_energy": "O 86%", "motion": "turns SO₄ groups"}, {"frequency_cm-1": 224, "symmetry": "E (⊥ c)", "relative_intensity": 0, "raman_active": true, "kinetic_energy": "O 63%, S 17%"}, {"frequency_cm-1": 230, "symmetry": "E (⊥ c)", "relative_intensity": 0, "raman_active": true, "kinetic_energy": "O 68%"}, {"frequency_cm-1": 237, "symmetry": "A2 (∥ c)", "relative_intensity": 0, "raman_active": false, "kinetic_energy": "O 69%"}, {"frequency_cm-1": 239, "symmetry": "E (⊥ c)", "relative_intensity": 0, "raman_active": true, "kinetic_energy": "O 71%"}, {"frequency_cm-1": 243, "symmetry": "E (⊥ c)", "relative_intensity": 4, "raman_active": true, "kinetic_energy": "O 55%, Na 37%"}, {"frequency_cm-1": 244, "symmetry": "A2 (∥ c)", "relative_intensity": 0, "raman_active": false, "kinetic_energy": "O 56%, Na 39%"}, {"frequency_cm-1": 317, "symmetry": "A1", "relative_intensity": null, "raman_active": true, "kinetic_energy": "O 81%", "motion": "shifts H₂O groups"}, {"frequency_cm-1": 317, "symmetry": "E (⊥ c)", "relative_intensity": 0, "raman_active": true, "kinetic_energy": "O 82%", "motion": "shifts H₂O groups"}, {"frequency_cm-1": 334, "symmetry": "A2 (∥ c)", "relative_intensity": 3, "raman_active": false, "kinetic_energy": "H 63%, O 35%", "motion": "turns H₂O groups"}, {"frequency_cm-1": 341, "symmetry": "E (⊥ c)", "relative_intensity": 6, "raman_active": true, "kinetic_energy": "H 78%, O 19%", "motion": "turns H₂O groups"}, {"frequency_cm-1": 403, "symmetry": "A2 (∥ c)", "relative_intensity": 0, "raman_active": false, "kinetic_energy": "O 63%, H 36%", "motion": "bends SO₄ groups"}, {"frequency_cm-1": 410, "symmetry": "E (⊥ c)", "relative_intensity": 0, "raman_active": true, "kinetic_energy": "H 63%, O 35%", "motion": "turns H₂O groups"}, {"frequency_cm-1": 419, "symmetry": "E (⊥ c)", "relative_intensity": 7, "raman_active": true, "kinetic_energy": "O 70%, H 29%", "motion": "bends SO₄ groups"}, {"frequency_cm-1": 428, "symmetry": "A1", "relative_intensity": null, "raman_active": true, "kinetic_energy": "H 89%", "motion": "turns H₂O groups"}, {"frequency_cm-1": 439, "symmetry": "E (⊥ c)", "relative_intensity": 0, "raman_active": true, "kinetic_energy": "O 94%", "motion": "bends SO₄ groups"}, {"frequency_cm-1": 443, "symmetry": "A2 (∥ c)", "relative_intensity": 0, "raman_active": false, "kinetic_energy": "O 56%, H 43%"}, {"frequency_cm-1": 446, "symmetry": "A1", "relative_intensity": null, "raman_active": true, "kinetic_energy": "O 98%", "motion": "bends SO₄ groups"}, {"frequency_cm-1": 452, "symmetry": "E (⊥ c)", "relative_intensity": 7, "raman_active": true, "kinetic_energy": "H 65%, O 33%", "motion": "turns H₂O groups"}, {"frequency_cm-1": 482, "symmetry": "A1", "relative_intensity": null, "raman_active": true, "kinetic_energy": "O 99%", "motion": "bends SO₄ groups"}, {"frequency_cm-1": 484, "symmetry": "E (⊥ c)", "relative_intensity": 0, "raman_active": true, "kinetic_energy": "O 97%", "motion": "bends SO₄ groups"}, {"frequency_cm-1": 498, "symmetry": "A2 (∥ c)", "relative_intensity": 2, "raman_active": false, "kinetic_energy": "O 99%", "motion": "bends SO₄ groups"}, {"frequency_cm-1": 505, "symmetry": "E (⊥ c)", "relative_intensity": 0, "raman_active": true, "kinetic_energy": "O 98%", "motion": "bends SO₄ groups"}, {"frequency_cm-1": 585, "symmetry": "E (⊥ c)", "relative_intensity": 11, "raman_active": true, "kinetic_energy": "O 75%, S 24%", "motion": "bends SO₄ groups"}, {"frequency_cm-1": 585, "symmetry": "A1", "relative_intensity": null, "raman_active": true, "kinetic_energy": "O 73%, S 26%", "motion": "bends SO₄ groups"}, {"frequency_cm-1": 596, "symmetry": "A1", "relative_intensity": null, "raman_active": true, "kinetic_energy": "O 78%, S 22%", "motion": "bends SO₄ groups"}, {"frequency_cm-1": 598, "symmetry": "E (⊥ c)", "relative_intensity": 2, "raman_active": true, "kinetic_energy": "O 78%, S 21%", "motion": "bends SO₄ groups"}, {"frequency_cm-1": 608, "symmetry": "E (⊥ c)", "relative_intensity": 0, "raman_active": true, "kinetic_energy": "O 79%, S 20%", "motion": "bends SO₄ groups"}, {"frequency_cm-1": 612, "symmetry": "A2 (∥ c)", "relative_intensity": 0, "raman_active": false, "kinetic_energy": "O 80%, S 20%", "motion": "bends SO₄ groups"}, {"frequency_cm-1": 613, "symmetry": "A2 (∥ c)", "relative_intensity": 0, "raman_active": false, "kinetic_energy": "O 78%, S 20%", "motion": "bends SO₄ groups"}, {"frequency_cm-1": 617, "symmetry": "E (⊥ c)", "relative_intensity": 0, "raman_active": true, "kinetic_energy": "O 77%, S 21%", "motion": "bends SO₄ groups"}, {"frequency_cm-1": 651, "symmetry": "A2 (∥ c)", "relative_intensity": 16, "raman_active": false, "kinetic_energy": "O 74%, S 25%", "motion": "bends SO₄ groups"}, {"frequency_cm-1": 662, "symmetry": "E (⊥ c)", "relative_intensity": 0, "raman_active": true, "kinetic_energy": "O 75%, S 24%", "motion": "bends SO₄ groups"}, {"frequency_cm-1": 671, "symmetry": "A1", "relative_intensity": null, "raman_active": true, "kinetic_energy": "O 76%, S 23%", "motion": "bends SO₄ groups"}, {"frequency_cm-1": 674, "symmetry": "E (⊥ c)", "relative_intensity": 0, "raman_active": true, "kinetic_energy": "O 80%, S 18%", "motion": "bends SO₄ groups"}, {"frequency_cm-1": 1006, "symmetry": "E (⊥ c)", "relative_intensity": 0, "raman_active": true, "kinetic_energy": "O 99%", "motion": "stretches S–O symmetrically"}, {"frequency_cm-1": 1009, "symmetry": "E (⊥ c)", "relative_intensity": 0, "raman_active": true, "kinetic_energy": "O 99%", "motion": "stretches S–O symmetrically"}, {"frequency_cm-1": 1009, "symmetry": "A2 (∥ c)", "relative_intensity": 1, "raman_active": false, "kinetic_energy": "O 98%", "motion": "stretches S–O symmetrically"}, {"frequency_cm-1": 1015, "symmetry": "A1", "relative_intensity": null, "raman_active": true, "kinetic_energy": "O 98%", "motion": "stretches S–O symmetrically"}, {"frequency_cm-1": 1096, "symmetry": "A1", "relative_intensity": null, "raman_active": true, "kinetic_energy": "O 58%, S 42%", "motion": "stretches S–O antisymmetrically"}, {"frequency_cm-1": 1096, "symmetry": "E (⊥ c)", "relative_intensity": 100, "raman_active": true, "kinetic_energy": "O 57%, S 42%", "motion": "stretches S–O antisymmetrically"}, {"frequency_cm-1": 1100, "symmetry": "A2 (∥ c)", "relative_intensity": 26, "raman_active": false, "kinetic_energy": "O 57%, S 43%", "motion": "stretches S–O antisymmetrically"}, {"frequency_cm-1": 1102, "symmetry": "E (⊥ c)", "relative_intensity": 21, "raman_active": true, "kinetic_energy": "O 56%, S 43%", "motion": "stretches S–O antisymmetrically"}, {"frequency_cm-1": 1119, "symmetry": "A1", "relative_intensity": null, "raman_active": true, "kinetic_energy": "O 57%, S 42%", "motion": "stretches S–O antisymmetrically"}, {"frequency_cm-1": 1134, "symmetry": "A2 (∥ c)", "relative_intensity": 46, "raman_active": false, "kinetic_energy": "O 55%, S 45%", "motion": "stretches S–O antisymmetrically"}, {"frequency_cm-1": 1135, "symmetry": "E (⊥ c)", "relative_intensity": 14, "raman_active": true, "kinetic_energy": "O 57%, S 43%", "motion": "stretches S–O antisymmetrically"}, {"frequency_cm-1": 1145, "symmetry": "E (⊥ c)", "relative_intensity": 43, "raman_active": true, "kinetic_energy": "O 56%, S 44%", "motion": "stretches S–O antisymmetrically"}, {"frequency_cm-1": 1145, "symmetry": "A1", "relative_intensity": null, "raman_active": true, "kinetic_energy": "O 56%, S 44%", "motion": "stretches S–O antisymmetrically"}, {"frequency_cm-1": 1167, "symmetry": "E (⊥ c)", "relative_intensity": 9, "raman_active": true, "kinetic_energy": "O 56%, S 43%", "motion": "stretches S–O antisymmetrically"}, {"frequency_cm-1": 1168, "symmetry": "A2 (∥ c)", "relative_intensity": 36, "raman_active": false, "kinetic_energy": "O 55%, S 45%", "motion": "stretches S–O antisymmetrically"}, {"frequency_cm-1": 1230, "symmetry": "E (⊥ c)", "relative_intensity": 0, "raman_active": true, "kinetic_energy": "O 55%, S 44%", "motion": "stretches S–O antisymmetrically"}, {"frequency_cm-1": 1598, "symmetry": "E (⊥ c)", "relative_intensity": 13, "raman_active": true, "kinetic_energy": "H 91%", "motion": "bends H₂O groups"}, {"frequency_cm-1": 1605, "symmetry": "A1", "relative_intensity": null, "raman_active": true, "kinetic_energy": "H 91%", "motion": "bends H₂O groups"}, {"frequency_cm-1": 3729, "symmetry": "A1", "relative_intensity": null, "raman_active": true, "kinetic_energy": "H 96%", "motion": "stretches O–H symmetrically"}, {"frequency_cm-1": 3732, "symmetry": "E (⊥ c)", "relative_intensity": 23, "raman_active": true, "kinetic_energy": "H 96%", "motion": "stretches O–H symmetrically"}, {"frequency_cm-1": 3803, "symmetry": "A2 (∥ c)", "relative_intensity": 14, "raman_active": false, "kinetic_energy": "H 93%", "motion": "stretches O–H antisymmetrically"}, {"frequency_cm-1": 3806, "symmetry": "E (⊥ c)", "relative_intensity": 23, "raman_active": true, "kinetic_energy": "H 93%", "motion": "stretches O–H antisymmetrically"}]}}, "structure": {"cell": {"a": 6.827, "c": 12.661}, "sites": [["Na", "3a", 0.4739, 0, "1/3"], ["Dy", "3b", 0.4374, 0, "5/6"], ["H", "6c", 0.0406, 0.9503, 0.5442], ["S", "6c", 0.0142, 0.4572, 0.4069], ["O", "3b", 0.089, 0, "5/6"], ["O", "6c", 0.1254, 0.3839, -0.0043], ["O", "6c", 0.1331, 0.6496, 0.3332], ["O", "6c", 0.1284, 0.6214, 0.8508], ["O", "6c", 0.1736, 0.4148, 0.4677]], "relaxed_in": "r²SCAN", "starting_structure": "a calculated one from the Materials Project"}, "ground_state": {"method": "r²SCAN", "program": "our DFT code", "energy_above_hull_meV_per_atom": 0, "magnetic_order_without_4f_moments": "none"}, "notes_on_the_results": {"notes": ["No line or strength counts as a value, since the structure is unstable.", "The Born charges, as means over directions and each element's atoms, are 1.17 for Na, 3.91 for Dy, 0.49 for H, 3.55 for S and −1.46 for O. A line's dipole needn't follow from the mean Born charges, since their principal values run from 2.71 to 3.99 for S and from −2.89 to −0.74 for O.", "An imaginary frequency means that in r²SCAN the crystal would distort along that vibration. Moving the atoms along the vibration at 138i cm⁻¹ would lower the space group to P3_1."]}, "run_times": {"this_property": ["Our DFT code, r²SCAN DFPT Γ-point phonons, permittivity and Born charges with their ground state (45 atoms, 36 k-points): 84 min on 16 vCPUs (Intel Xeon)."]}}